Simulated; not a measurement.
{"formula": "NbW5Mo4", "space_group": "P4/mmm", "property": "vacancy", "of": {"defect": "Mo vacancy", "site": ["Mo", "2g", 0, 0, 0.2021], "ends_as": "W on Mo's site beside a vacancy of W", "charge": 0}, "method": {"name": "r²SCAN supercell, relaxed in a fixed cell", "program": "dft", "known_error": "In 25 pure metals the vacancy's energy was 0.3 eV from the measured one on average and up to 1.1 eV off; no alloy or metallic compound was checked, and of magnetic compounds only two oxides, whose O vacancies were 0.3 and 0.9 eV too high."}, "notes": ["It is in a supercell of 90 atoms that repeats every 9.5 Å.", "In the compound the chemical potential of Mo is at most its element's, and wherever it is lower, the vacancy costs less by as much.", "An element's sites are numbered in the order in which the structure lists them.", "The values leave out spin–orbit coupling."], "values": {"formation_energy_with_its_atom_put_in_its_element_eV": 3.39, "the_same_with_no_atom_moved_eV": 4.18, "element_as": "bcc Mo (space group Im-3m)", "change_of_net_moment_muB": 0.0}, "structure": {"cell": {"a": 3.171, "c": 15.888}, "sites": [["Nb", "1a", 0, 0, 0], ["W", "1d", 0.5, 0.5, 0.5], ["W", "2h", 0.5, 0.5, 0.104], ["W", "2h", 0.5, 0.5, 0.302], ["Mo", "2g", 0, 0, 0.2021], ["Mo", "2g", 0, 0, 0.4007]], "relaxed_in": "r²SCAN", "starting_structure": "a calculated one from the Alexandria database"}, "ground_state": {"method": "r²SCAN", "program": "dft", "energy_above_hull_meV_per_atom": 25, "magnetic_order": "none"}, "notes_on_the_results": {"notes": ["Of the sites that DFT relaxed, the cheapest is Mo1. The energy with no atom moved is rough, since it adds the gain by relaxing as found on the relaxation's coarser k-points.", "Relaxing moves the nearest atoms: 8 W by up to 2.72 Å inwards; 5 Mo by under 0.01 Å; 1 Nb by 0.05 Å inwards. One W atom moves into the empty site and leaves its own, so the defect is an antisite beside a vacancy of W. The distances that shorten by 0.4 Å or more, to under 3.6 Å, are 3 W–W from 3.16 to 2.72 Å, 3 W–W from 4.47 to 2.74 Å, 1 W–W from 5.48 to 2.75 Å and 3 Mo–W from 5.24 to 3.17 Å.", "The final run's finer k-points raised the vacancy's energy by 0.11 eV, which is included. A learned potential (PET-OMat) gave DFT its first guesses. It also pushed the atoms around this vacancy to look for other minima, and the lowest that it reached in that way led DFT to the form that counts. Such a search can miss a still lower one. Also relaxed: Mo2, 0.26 eV higher (its largest move is Mo's 0.05 Å); Mo1 from its first guess, 0.69 eV higher (its largest move is Nb's 0.05 Å). That comparison is only on the relaxation's coarser k-points."]}, "run_times": {"this_property": ["The learned potential PET-OMat, relaxations of a supercell with a vacancy (89 atoms, 2 defect positions): 88 s on 16 vCPUs (AMD EPYC).", "r²SCAN relaxation in a fixed cell, 4 runs (18 k-points): from 97 s to 3.7 min (both of those: 89 atoms, 5 steps) on 16 vCPUs (Intel Xeon), summing to 10 min.", "r²SCAN single point, 9 runs (89 atoms): from 43 s (18 k-points) to 4.9 min (18 k-points, spin-polarised) on 16 vCPUs, summing to 23 min.", "r²SCAN single point, 2 runs (10 atoms): 12 s (162 k-points) and 35 s (900 k-points) on 4 vCPUs (Intel Xeon).", "Together these used 9.2 vCPU-hours.", "Its runs, timed or not, include those on the perfect crystal, but not any shared ones behind its element's energy."]}}